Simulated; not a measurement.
{"property": "hyperfine couplings of a paramagnetic defect, as ESR and ENDOR would see them", "host": "cubic BN", "formula": "BN", "defect": "an interstitial N", "symbol": "N_i", "charge": 0, "spin_S": "1/2", "method": "Every coupling is calculated by DFT, and not measured, in the plane-wave PAW program VASP 6.6.1 (a patched build), with the tensors as in Szász, Hornos, Marsman and Gali (Phys. Rev. B 88, 075202). Each is under its method's name: the screened hybrid HSE06; DD-PBE0, an unscreened hybrid with a share of 1/ε∞ = 0.224 of exact exchange (with ε∞ from r²SCAN in our DFT code); the meta-GGA r²SCAN; or the GGA PBEsol. With less exact exchange a trapped carrier tends to spread further. The cell has 216 sites, on r²SCAN's lattice from our DFT code, with the Γ point alone, a cutoff of 400 eV and the PAW files B and N. The starting structure and the spin came from an earlier search over sites, shapes and spins, in r²SCAN and HSE06 in our DFT code. HSE06 relaxed it at that spin, aiming at forces under 0.05 eV/Å. Each method was then made self-consistent at that one structure and spin, from HSE06's orbitals. The contact term includes VASP's perturbative term for the core's polarisation at B and N, which VASP finds with a GGA's potential in every method. The calculation is scalar-relativistic, with no spin–orbit coupling, and so has no g shift and no orbital term. It has no vibrations either. Nuclear spins, moments and abundances are from EasySpin's table, after Stone (IAEA INDC(NDS)-0658 and 0650).", "lab_check": "For nuclei other than transition-metal guests' own, the method passed its check against 73 measured couplings of 45 centres: HSE06's median error in a coupling's size was 7%, with 65 within 30%. DD-PBE0's was 7%, r²SCAN's 10% and PBEsol's 19%. HSE06's median error in 16 measured quadrupole couplings' sizes was 8%, and 58 of 71 centres had the point group of their source's model. Signs weren't checked, and many of the measured values were read from abstracts or from others' tables. Another 8 measured centres have no finished calculation.", "known_error": "In tests in HSE06 on a few centres, the largest coupling of the atom with the most spin changed by up to 7% in a cell twice as large (5 centres, in SiC, AlN, Si₃N₄ and HfO₂), by up to 3% with a higher cutoff and finer grids (9 centres), and by under 1% when relaxed further (10). In the first two of those tests, weaker couplings changed by up to 11% and 6%. All of those were at the Γ point. For five more centres in smaller cells of InGaZnO₄, In₂O₃ and ZnO, three of them at a mean-value point, the higher cutoff and finer grids changed none by over 4%. In narrower gaps the spin reaches further, and the errors are larger: for Se⁺ in Si, in PBEsol, 512 sites on a mesh changed the nearest Si's coupling by about 20%, and a weaker one by over a factor of two. Each PAW file was tested on a few small radicals or free ions, against all-electron X2C in PySCF in the same functional, with the coupling's operator by our own code. Each isotope below has VASP's error in a for the worst test with s-like spin, and for the worst with pure p or d spin, whose a comes from polarisation alone, where there was such a test. Those errors are percentages of the all-electron HSE06 value, and a positive one lies on the side away from zero. With p or d spin, much of r²SCAN's and PBEsol's difference from HSE06 in a is this error in the core's treatment, so b and the atoms' spins compare the functionals more fairly. The field gradients weren't tested in that way. Quadrupole couplings of B, Zn, Ga, Ge and In may be somewhat off. Searching 47 defects again, with three times the random moves, found a state that was over 0.1 eV lower at 5 of their 154 stable charges (3%), all in oxides.", "definitions": "Couplings are for H = S·A·I, with the state's whole spin S, and include the sign of the isotope's magnetic moment. The isotropic part a is the contact term. The axial part b is half of the dipolar principal value of largest size, so an axial tensor has a + 2b along its axis and a − b across it. At g = 2, 28.0 MHz splits a line by 1 mT. Vzz is the electric field gradient's principal value of largest size, and η is |Vxx − Vyy|/|Vzz|. In the methods other than HSE06, b and Vzz are from the principal values whose axes lie nearest to HSE06's. An atom's spin is the net spin, in electrons, of all the space that is nearer to it than to any other atom, so a vacancy's is shared among its neighbours. The parts by angular momentum are those within its PAW sphere, which misses much of a diffuse orbital and can take in some of a neighbour's. Places are in Å from the defect's middle. They and the axes are in the Cartesian frame of the primitive cell below. A small v is a vacancy.", "structure_in_HSE06": {"in_words": "One N lies 0.63 Å from a 4-fold site of N, with 1 N at 1.27 Å and 2 B at 1.44 Å. Of the host's other atoms, these have drawn apart: B–N from 1.56 to 2.22 Å and B–N from 1.56 to 2.22 Å.", "atoms_as_element_x_y_z_spin": ["N -0.63 0.00 0.00 0.37", "N 0.63 0.00 0.00 0.37", "B -1.12 -0.99 -0.92 0.02", "B -1.12 0.99 0.92 0.02"]}, "spin_on_all_atoms_by_element": {"HSE06": {"B": 0.09, "N": 0.91}, "DD-PBE0": {"B": 0.1, "N": 0.9}, "r²SCAN": {"B": 0.1, "N": 0.9}, "PBEsol": {"B": 0.12, "N": 0.88}}, "isotopes": {"¹⁴N": {"I": "1", "γ/2π_MHz/T": 3.078, "Q_barn": 0.02044, "natural_abundance_percent": 99.632, "tests_on_radicals": {"with s-like spin": {"all_electron_a_in_HSE06_MHz": 127, "VASP's_error_percent": {"HSE06": 2, "r²SCAN": 13, "PBEsol": 5}}, "with pure p spin": {"all_electron_a_in_HSE06_MHz": 26.2, "VASP's_error_percent": {"HSE06": 6, "r²SCAN": 67, "PBEsol": 22}}, "VASP's_error_in_b_in_HSE06_percent": 3}}, "¹¹B": {"I": "3/2", "γ/2π_MHz/T": 13.663, "Q_barn": 0.04059, "natural_abundance_percent": 80.1, "tests_on_radicals": {"with s-like spin": {"all_electron_a_in_HSE06_MHz": 375, "VASP's_error_percent": {"HSE06": 1, "r²SCAN": 2, "PBEsol": 4}}, "with pure p spin": {"all_electron_a_in_HSE06_MHz": -22.0, "VASP's_error_percent": {"HSE06": 99, "r²SCAN": -81, "PBEsol": 5}}, "VASP's_error_in_b_in_HSE06_percent": 2}}}, "about_the_shells": "No symmetry was imposed on the runs. The approximate point group has those of the crystal's operations that keep the nearby atoms within 0.07 Å (0.2 Å in a flexible network, if its bonds match), and the main spins and their couplings within 15%, in HSE06 or on a mesh if one was run. Spins and tensors are averaged over it, since the supercell and its k-point often have less symmetry than the defect. Where they split like nuclei by more than that, the group found is too low. A shell is the nuclei of one element that lie about as far from the defect's middle and whose principal values match within about 5% of the largest, by symmetry or by chance. Its values are their mean, and its place, neighbours and axis are those of one of them. Only the defect's own atoms, those with the most spin and the most strongly coupled are given, and none that lies nearly as close to the defect's image in the next cell. The values are for one frozen structure, whose spin can be gathered on fewer atoms than ESR finds. A real centre that hops or tunnels between like distortions shows their average, and one on another of the host's sites may differ.", "approximate_point_group": "D2", "shells": [{"nucleus": "¹⁴N", "count": 2, "role": "the defect's own and the one with the most spin in HSE06", "place_Å": "-0.63 0.00 0.00", "neighbours": "1 N at 1.27 Å and 2 B at 1.44 Å", "spin_on_each_atom": {"HSE06": 0.372, "DD-PBE0": 0.37, "r²SCAN": 0.363, "PBEsol": 0.347}, "spin_in_its_sphere_in_HSE06": {"s": 0.009, "p": 0.282}, "isotropic_a_MHz": {"HSE06": 12.2, "DD-PBE0": 11.2, "r²SCAN": 19.3, "PBEsol": 5.66}, "core's_part_of_a_in_HSE06_MHz": -22.9, "axial_b_MHz": {"HSE06": 23.5, "DD-PBE0": 23.3, "r²SCAN": 23.3, "PBEsol": 21.3}, "principal_values_in_HSE06_MHz": [59.1, -11.4, -11.2], "axis_of_b_in_HSE06": "0.00 -0.37 0.93", "quadrupole_coupling_eQVzz/h_MHz": {"HSE06": -4.24, "DD-PBE0": -4.24, "r²SCAN": -4.32, "PBEsol": -4.06}, "η_in_HSE06": 0.52}, {"nucleus": "¹¹B", "count": 4, "place_Å": "-1.12 -0.99 -0.92", "from_the_nearest_atom_with_the_most_spin_Å": 1.44, "neighbours": "4 N at 1.44 to 1.60 Å", "spin_on_each_atom": {"HSE06": 0.016, "DD-PBE0": 0.016, "r²SCAN": 0.015, "PBEsol": 0.019}, "spin_in_its_sphere_in_HSE06": {"s": 0.003, "p": 0.009}, "isotropic_a_MHz": {"HSE06": 12.3, "DD-PBE0": 12.5, "r²SCAN": 12.1, "PBEsol": 13.7}, "core's_part_of_a_in_HSE06_MHz": -1.14, "axial_b_MHz": {"HSE06": 4.89, "DD-PBE0": 4.88, "r²SCAN": 4.9, "PBEsol": 4.52}, "principal_values_in_HSE06_MHz": [22.1, 7.59, 7.17], "axis_of_b_in_HSE06": "0.51 0.71 0.49", "quadrupole_coupling_eQVzz/h_MHz": {"HSE06": 0.7, "DD-PBE0": 0.7, "r²SCAN": 0.73, "PBEsol": 0.69}, "η_in_HSE06": 0.26}, {"nucleus": "¹⁴N", "count": 4, "place_Å": "1.89 -0.01 1.85", "from_the_nearest_atom_with_the_most_spin_Å": 2.24, "neighbours": "4 B at 1.53 to 1.58 Å", "spin_on_each_atom": {"HSE06": 0.035, "DD-PBE0": 0.035, "r²SCAN": 0.038, "PBEsol": 0.038}, "spin_in_its_sphere_in_HSE06": {"s": 0.004, "p": 0.025}, "isotropic_a_MHz": {"HSE06": 11.2, "DD-PBE0": 11.1, "r²SCAN": 12.0, "PBEsol": 10.4}, "core's_part_of_a_in_HSE06_MHz": -1.81, "axial_b_MHz": {"HSE06": 2.21, "DD-PBE0": 2.22, "r²SCAN": 2.4, "PBEsol": 2.3}, "principal_values_in_HSE06_MHz": [15.6, 9.01, 8.95], "axis_of_b_in_HSE06": "0.64 0.18 0.74", "quadrupole_coupling_eQVzz/h_MHz": {"HSE06": -0.63, "DD-PBE0": -0.62, "r²SCAN": -0.61, "PBEsol": -0.57}, "η_in_HSE06": 0.61}, {"nucleus": "¹¹B", "count": 4, "place_Å": "2.75 -0.91 2.74", "from_the_nearest_atom_with_the_most_spin_Å": 3.58, "neighbours": "4 N at 1.53 to 1.57 Å", "spin_on_each_atom": {"HSE06": 0.007, "DD-PBE0": 0.008, "r²SCAN": 0.008, "PBEsol": 0.009}, "spin_in_its_sphere_in_HSE06": {"s": 0.001, "p": 0.005}, "isotropic_a_MHz": {"HSE06": 6.58, "DD-PBE0": 6.67, "r²SCAN": 7.74, "PBEsol": 7.39}, "core's_part_of_a_in_HSE06_MHz": -0.69, "axial_b_MHz": {"HSE06": 1.13, "DD-PBE0": 1.14, "r²SCAN": 1.24, "PBEsol": 1.22}, "principal_values_in_HSE06_MHz": [8.84, 5.47, 5.44], "axis_of_b_in_HSE06": "-0.56 0.61 -0.56", "quadrupole_coupling_eQVzz/h_MHz": {"HSE06": 0.2, "DD-PBE0": 0.2, "r²SCAN": 0.2, "PBEsol": 0.19}, "η_in_HSE06": 0.63}, {"nucleus": "¹¹B", "count": 4, "place_Å": "-2.76 -0.92 0.92", "from_the_nearest_atom_with_the_most_spin_Å": 2.5, "neighbours": "4 N at 1.54 to 1.58 Å", "spin_on_each_atom": {"HSE06": 0.0, "DD-PBE0": 0.0, "r²SCAN": 0.0, "PBEsol": 0.0}, "isotropic_a_MHz": {"HSE06": 0.54, "DD-PBE0": 0.57, "r²SCAN": 0.37, "PBEsol": 0.87}, "core's_part_of_a_in_HSE06_MHz": 0.08, "axial_b_MHz": {"HSE06": 0.92, "DD-PBE0": 0.92, "r²SCAN": 0.91, "PBEsol": 0.88}, "principal_values_in_HSE06_MHz": [2.38, -0.54, -0.22], "axis_of_b_in_HSE06": "0.89 0.38 -0.23", "quadrupole_coupling_eQVzz/h_MHz": {"HSE06": -0.26, "DD-PBE0": -0.26, "r²SCAN": -0.26, "PBEsol": -0.25}, "η_in_HSE06": 0.66}, {"nucleus": "¹¹B", "count": 4, "place_Å": "-0.90 -0.89 2.69", "from_the_nearest_atom_with_the_most_spin_Å": 2.84, "neighbours": "4 N at 1.56 to 1.59 Å", "spin_on_each_atom": {"HSE06": 0.0, "DD-PBE0": 0.0, "r²SCAN": 0.0, "PBEsol": 0.0}, "isotropic_a_MHz": {"HSE06": 0.61, "DD-PBE0": 0.64, "r²SCAN": 0.52, "PBEsol": 0.96}, "core's_part_of_a_in_HSE06_MHz": 0.09, "axial_b_MHz": {"HSE06": 0.83, "DD-PBE0": 0.82, "r²SCAN": 0.82, "PBEsol": 0.79}, "principal_values_in_HSE06_MHz": [2.27, -0.4, -0.03], "axis_of_b_in_HSE06": "-0.18 -0.35 0.92", "quadrupole_coupling_eQVzz/h_MHz": {"HSE06": -0.11, "DD-PBE0": -0.11, "r²SCAN": -0.11, "PBEsol": -0.1}}, {"nucleus": "¹¹B", "count": 4, "place_Å": "-4.52 -0.90 -4.52", "from_the_nearest_atom_with_the_most_spin_Å": 6.03, "neighbours": "4 N at 1.55 to 1.56 Å", "spin_on_each_atom": {"HSE06": 0.001, "DD-PBE0": 0.001, "r²SCAN": 0.001, "PBEsol": 0.001}, "spin_in_its_sphere_in_HSE06": {"p": 0.001}, "isotropic_a_MHz": {"HSE06": 1.76, "DD-PBE0": 1.79, "r²SCAN": 2.23, "PBEsol": 2.32}, "core's_part_of_a_in_HSE06_MHz": -0.03, "axial_b_MHz": {"HSE06": 0.09, "DD-PBE0": 0.09, "r²SCAN": 0.1, "PBEsol": 0.1}, "principal_values_in_HSE06_MHz": [1.94, 1.73, 1.63], "axis_of_b_in_HSE06": "0.62 0.45 0.65", "quadrupole_coupling_eQVzz/h_MHz": {"HSE06": 0.08, "DD-PBE0": 0.08, "r²SCAN": 0.08, "PBEsol": 0.07}}, {"nucleus": "¹¹B", "count": 4, "place_Å": "-0.91 -2.71 0.89", "from_the_nearest_atom_with_the_most_spin_Å": 2.87, "neighbours": "4 N at 1.56 to 1.58 Å", "spin_on_each_atom": {"HSE06": 0.0, "DD-PBE0": 0.0, "r²SCAN": 0.0, "PBEsol": 0.0}, "isotropic_a_MHz": {"HSE06": -0.37, "DD-PBE0": -0.36, "r²SCAN": -0.33, "PBEsol": -0.28}, "core's_part_of_a_in_HSE06_MHz": 0.02, "axial_b_MHz": {"HSE06": 0.71, "DD-PBE0": 0.71, "r²SCAN": 0.7, "PBEsol": 0.69}, "principal_values_in_HSE06_MHz": [-1.13, 1.06, -1.03], "axis_of_b_in_HSE06": "0.22 0.94 -0.26", "quadrupole_coupling_eQVzz/h_MHz": {"HSE06": -0.14, "DD-PBE0": -0.14, "r²SCAN": -0.14, "PBEsol": -0.13}}], "agreement_between_methods": {"about": "Each is against HSE06. The overlap is 1 − Σ|s − s′|/Σ(|s| + |s′|) over all atoms, and is 1 where their spins are the same. The counts and the mean are over the shells above that have a principal value of 5 MHz or more in HSE06, and the mean is of the changes' sizes, in the principal value whose axis lies nearest to that of HSE06's largest. DD-PBE0 has nearly HSE06's share of exact exchange in this host, so their agreement is little test.", "DD-PBE0": {"overlap_of_the_atoms'_spins": 1.0, "shells_with_the_same_sign_of_a": "4 of 4", "same_strongest_shell": true, "mean_change_in_the_largest_principal_value_percent": 1}, "r²SCAN": {"overlap_of_the_atoms'_spins": 0.98, "shells_with_the_same_sign_of_a": "4 of 4", "same_strongest_shell": true, "mean_change_in_the_largest_principal_value_percent": 9}, "PBEsol": {"overlap_of_the_atoms'_spins": 0.95, "shells_with_the_same_sign_of_a": "4 of 4", "same_strongest_shell": true, "mean_change_in_the_largest_principal_value_percent": 9}}, "host_crystal": {"space_group": "F-43m", "primitive_cell_Å": ["1.8049 -1.8049 0.0000", "-1.8049 0.0000 -1.8049", "1.8049 1.8049 0.0000"], "supercell_matrix": [[-3, 0, 3], [-3, 0, -3], [-3, -6, -3]], "nearest_image_Å": 10.8}, "run_times": ["a rough start in PBEsol or PBEsol+U, an HSE06 relaxation, and the couplings in HSE06 and then in the three other methods, in VASP (217 atoms): 2,387 s on 16 vCPUs (AMD EPYC)."]}